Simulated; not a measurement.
{"formula": "GeSeS", "space_group": "P2_1/c", "property": "point defect", "of": {"defect": "F on Se's site"}, "method": {"name": "r²SCAN+rVV10 supercell at one k-point, searched from several starting structures in PBEsol, corrected for its size, and set against HSE06's band edges", "program": "VASP 6.6.1, with our DFT code for the band edges and the permittivity, and pydefect 0.10.1 for the correction", "known_error": "Twenty donors' levels were 0.15 eV from measured ones on average, but the seven deeper than 0.1 eV were 0.4 off and the worst 1.4; formation energies were 0.5 eV off for Schottky and Frenkel pairs, nearly all in halides, and a like calculation of neutral oxygen vacancies was 0.8 eV off."}, "notes": ["Charges from +1 to −1 were calculated, in a supercell of 48 atoms whose images lie 11.5 Å apart. There, at one mean-value k-point, away from Γ, VASP relaxed ten defect structures with PBEsol, and then, with r²SCAN+rVV10, the best at each charge that the defect held. A relaxation stops, often at its first step in the second functional, once it is predicted to gain under 4 meV more in the first or 8 meV in the second, and that gain is counted. One that runs out of steps may have up to 50 meV left. The size correction (after Kumagai and Oba) uses a static permittivity of 5.7 to 8.2 by axis.", "The remaining notes are on the crystal's structure and ground state.", "The gap in r²SCAN+rVV10 is typically 20 to 30% too narrow, by our tests."], "caution": "Some of these results are doubtful; see the notes after them.", "values": {"host_band_gap_eV": 2.61, "stable_charges": [1, 0, -1], "transition_levels": [{"charges": "+1/0", "above_valence_band_eV": 1.14, "below_conduction_band_eV": 1.47}, {"charges": "0/-1", "above_valence_band_eV": 1.36, "below_conduction_band_eV": 1.25}], "formation_energy_with_fermi_level_at_valence_band_top_eV": {"+1": 0.08, "0": 1.23, "-1": 2.58}, "formation_energy_with_fermi_level_in_mid_gap_eV": 1.23, "growth_for_these_energies": {"favours_the_defect": "most", "chemical_potentials_from_elements_at_0_K_eV": {"F": -3.31, "Se": -0.42}, "in_equilibrium_with": ["the phases into which the crystal would decompose, in its place", "solid GeSe₂ from the Materials Project", "solid Ge₃F₈ from the Materials Project", "solid GeSe from Alexandria"]}, "unpaired_electrons": {"+1": 0, "0": 1, "-1": 0}, "capture_of_a_carrier": {"charge_before": -1, "captures": "hole", "zero_phonon_line_eV": 1.36, "relaxation_energy_eV": 0.52, "mean_phonon_energy_meV": 23, "huang_rhys_factor": 22.9, "classical_barrier_to_nonradiative_capture_eV": 0.33, "emission_peak_if_radiative_eV": 0.84, "emission_width_at_300_K_eV": 0.4}}, "structure": {"cell": {"a": 6.207, "b": 8.434, "c": 5.989, "beta": 99.86}, "sites": [["Ge", "4e", 0.1269, 0.1388, 0.1275], ["Se", "4e", 0.2529, 0.6076, 0.5073], ["S", "4e", 0.2533, 0.1385, 0.4985]], "relaxed_in": "r²SCAN+rVV10", "starting_structure": "a calculated one, made by putting other elements into a structure from the Materials Project or the Crystallography Open Database and relaxing it with the learned potential PET-OMat"}, "ground_state": {"method": "r²SCAN+rVV10", "program": "our DFT code", "energy_above_hull_meV_per_atom": 7, "magnetic_order": "none"}, "notes_on_the_results": {"notes": ["Aligned by the mean electrostatic potential, HSE06's valence-band top lies 0.32 eV below r²SCAN+rVV10's, and its conduction-band bottom 0.32 eV above r²SCAN+rVV10's, whose gap is 1.97 eV with the supercell's settings. Unless it is said below, a deep level stays put while those edges move, so its depth changes by that edge's shift.", "At a charge of +1, it has 2 Ge at 1.98 Å, where Se had 2 Ge at 2.37 Å, and lies 0.9 Å off the site. At a charge of 0, with one unpaired electron and 60% of the atoms' spin on one Ge and one S, it has 1 Ge at 1.79 Å, where Se had 2 Ge at 2.37 Å (of which 1 Ge is now 2.82 Å away), and lies 0.9 Å off the site. At a charge of −1, it has 1 Ge at 1.78 Å, where Se had 2 Ge at 2.37 Å (of which 1 Ge is now 2.82 Å away), and lies 1.1 Å off the site, and one Ge atom has moved 0.8 Å towards the defect's site.", "These energies put the crystal 7 meV per atom above its competing phases of other formulas, which is within the functional's error, so it is taken as level with them, which narrows the chemical potentials' range or fixes them.", "At a charge of −1 the defect can capture a hole from the valence-band top, which frees 1.36 eV. The atoms then move, by 5.5 amu^½ Å in mass-weighted distance, and give 0.52 eV to phonons, so the emission peaks at 0.84 eV. Of that relaxation, 0.06 eV is the correction for the cell's size, mostly for the ions' polarisation beyond it. The motion and its forces are only those within the cell. By the forces that set off that motion, the phonons' mean energy is 23 meV, and so the Huang–Rhys factor is 23. That makes the band 0.26 eV wide at half its height in the cold, and 0.40 eV at 300 K. The two states' parabolas cross 0.33 eV up, which is the classical barrier to capture without light. Any error in HSE06's gap passes into these energies. Stiff modes rule the phonons' mean energy, so the Huang–Rhys factor is a lower bound. In our tests in GaN, this method's emission peaks were 0.15 to 0.9 eV too low.", "F₂ is taken as no richer than at 1000 K and 1 bar, and all else is at 0 K. With the Fermi level less than 0.03 eV below the conduction-band bottom its energy is below zero, so it would form until it had pushed the Fermi level back.", "The charge 0 is stable by only 0.11 eV, which is within this method's error, so it may not be stable at all. Only the nearest neighbours are listed, so longer bonds may be left out. HSE06 often makes so wide a gap too narrow, by a few tenths of an eV or, in the widest, by over 2 eV, so levels may lie further from one edge or both than is given, and one just inside the true gap may be missed. The edges' error also passes into the formation energies of charged states, and of those with a shallow or localised carrier."]}, "run_times": {"this_property": ["Our DFT code, r²SCAN single point, 2 runs (12 atoms): 9 s (36 k-points) and 17 s (126 k-points) on 4 vCPUs (AMD EPYC).", "Our DFT code, r²SCAN single point with band energies, 2 runs (12 atoms, 36 k-points): 8 s (bands at 56 k-points) and 12 s (bands at 95 k-points) on 16 vCPUs (AMD EPYC).", "Our DFT code, r²SCAN single point with band energies, 3 runs (12 atoms): from 13 s (36 k-points, bands at 30 k-points) to 17 s (60 k-points, bands at 4 k-points) on 4 vCPUs (AMD EPYC), summing to 46 s.", "Our DFT code, HSE06 single point with band energies (12 atoms, 45 k-points, bands at 6 k-points): 2.6 min on 16 vCPUs (AMD EPYC).", "Our DFT code, r²SCAN DFPT Γ-point phonons, permittivity and Born charges with their ground state (12 atoms, 60 k-points, further k-points of its own for the field's response): 53 s on 16 vCPUs (AMD EPYC).", "pydefect, finite-size charge corrections, 10 runs: 2 to 3 s each on 4 vCPUs (AMD EPYC), summing to 26 s.", "Its runs, timed or not, include those on the perfect crystal, and any on an element, but not those behind its hull of competing phases."]}}